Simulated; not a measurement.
{"formula": "Yb4Ge3O9F6", "space_group": "Cmcm", "property": "orbital make-up of the electronic states", "method": {"name": "r²SCAN, with Löwdin's projections of the states", "program": "our DFT code", "known_error": "In our tests on 61 crystals, our DFT code and VASP agreed within 0.05 eV on a centre and 1 point on a share nine times in ten, but another choice of orbitals often changes a share by 10 to 60% of itself, and typically moves a centre by 0.1 eV, or by 0.3 for an early metal's d and 0.7 for a metal's p."}, "notes": ["Our DFT code projects the states on free atoms' orbitals, made orthogonal by Löwdin's method, and our own script averages over energy, so counts and shares are approximate.", "A shell's centre is the mean energy of the middle 80% of its filled states, over all its element's atoms, and its marks are the means around their 10% and 90% points. Its count includes its share of the bonds, so a formally empty shell has one too.", "What a shell has below the lowest energy that is counted, as in the 2s bands of N, O and F, is left out, so its count can be short.", "Energies are from the valence-band top, and states are counted down to −12 eV, or −17 for Ge 4s. A shell may have gaps between its marks, so its centre is a mean and needn't be a level. Weight in a distant band can pull a mark far out, and the centre too.", "The shares of the highest filled and the lowest empty state are means over any states that are degenerate with them. Those within 0.3 eV can differ, since a flatter band nearby can outweigh that state.", "The rest of the states lies in shells that aren't named, such as most elements' outer s, or in no orbital, as between the atoms. Most metals' empty p shells aren't projected on, so their neighbours' counts and shares take in part of that weight.", "The d shell of Yb is wide enough to take in part of the neighbours' states, so its weight in the filled states can be too high.", "These states are calculated without spin–orbit coupling, which would split Yb 4f.", "The remaining notes are on the crystal's structure and ground state.", "r²SCAN binds trivalent Yb too weakly, by about 0.6 eV for each Yb atom beyond its usual error, and divalent YbCl₂ by 0.4, in our tests against measurement. It also puts Yb's filled 4f levels too high, which narrows the gap of a compound of divalent Yb or closes it.", "Beside the open 4f shell of trivalent Ce, Eu or Yb, the gap in r²SCAN usually opens at the 4f levels, and was 4 to 8 times too narrow in our tests on five oxides.", "With spin–orbit coupling a gap in r²SCAN is usually too narrow, so it needn't be nearer the real one than the gap without.", "r²SCAN can choose the wrong magnetic order, or give one to a crystal that really has none."], "caution": "The crystal's structure or ground state is in some doubt; see the notes after the results.", "values": {"filled_shells": {"Yb 5d": {"electrons_per_atom": 1.0, "centre_eV": -3.46, "lower_mark_eV": -5.2, "upper_mark_eV": -1.2}, "Yb 4f": {"electrons_per_atom": 13.0, "centre_eV": -1.28, "lower_mark_eV": -2.4, "upper_mark_eV": -0.3}, "Ge 4s": {"electrons_per_atom": 0.5, "centre_eV": -7.07, "lower_mark_eV": -8.6, "upper_mark_eV": -4.7}, "Ge 4p": {"electrons_per_atom": 1.0, "centre_eV": -4.09, "lower_mark_eV": -5.9, "upper_mark_eV": -2.2}, "O 2p": {"electrons_per_atom": 5.0, "centre_eV": -2.28, "lower_mark_eV": -5.5, "upper_mark_eV": -0.5}, "F 2p": {"electrons_per_atom": 5.6, "centre_eV": -3.53, "lower_mark_eV": -4.8, "upper_mark_eV": -2.0}}, "shares_within_0.3_eV_of_the_valence_band_top_percent": {"Yb 4f": 78, "O 2p": 19, "F 2p": 2, "the rest": 1}, "shares_within_0.3_eV_of_the_conduction_band_bottom_percent": {"Yb 4f": 94, "O 2p": 4, "F 2p": 1, "the rest": 1}, "shares_of_the_highest_filled_state_percent": {"Yb 4f": 70, "O 2p": 25, "F 2p": 3, "Yb 5d": 1, "the rest": 1}, "shares_of_the_lowest_empty_state_percent": {"Yb 4f": 96, "O 2p": 2, "F 2p": 1, "the rest": 1}, "other_spins_edge_below_the_valence_band_top_eV": 0.18, "other_spins_edge_above_the_conduction_band_bottom_eV": 3.78, "top_and_bottom_have_opposite_spins": false}, "structure": {"cell": {"a": 14.775, "b": 10.664, "c": 7.008}, "sites": [["Yb", "8g", 0.1282, 0.2079, 0.25], ["Yb", "8g", 0.1454, 0.562, 0.25], ["Ge", "4a", 0, 0, 0], ["Ge", "8g", 0.1565, 0.8812, 0.25], ["O", "4c", 0, 0.0576, 0.25], ["O", "8g", 0.2109, 0.025, 0.25], ["O", "8g", 0.2203, 0.7451, 0.25], ["O", "16h", 0.0892, 0.1259, 0.5418], ["F", "4c", 0, 0.3054, 0.25], ["F", "4c", 0, 0.5919, 0.25], ["F", "16h", 0.1422, 0.3879, 0.0615]], "relaxed_in": "r²SCAN", "starting_structure": "a calculated one from the Materials Project"}, "ground_state": {"method": "r²SCAN", "program": "our DFT code", "energy_above_hull_meV_per_atom": 0, "magnetic_order": "ferromagnetic", "kind_of_order_is_decided_in_this_method": false}, "notes_on_the_results": {"notes": ["The remaining notes are on the crystal's structure and ground state.", "The magnetic order is undecided, since the lowest states are too close to rank with confidence.", "The gap depends on the order: in r²SCAN and on the same k-points, another state, with opposed spins and no net moment, has a gap that is 0.10 eV wider.", "The ground state's band edges weren't searched for again with spin–orbit coupling, so its gap with that may be too wide."]}, "run_times": {"this_property": ["Our DFT code, r²SCAN single point with density of states (44 atoms, 4×4×4 k-mesh, 392-point k-mesh for the density of states, spin-polarised): 8.8 min on 16 vCPUs (AMD EPYC)."]}}